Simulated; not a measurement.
{"formula": "La2Hf2O7", "space_group": "P2_1", "property": "orbital make-up of the electronic states", "method": {"name": "r²SCAN, with Löwdin's projections of the states", "program": "our DFT code", "known_error": "In our tests on 61 crystals, our DFT code and VASP agreed within 0.05 eV on a centre and 1 point on a share nine times in ten, but another choice of orbitals often changes a share by 10 to 60% of itself, and typically moves a centre by 0.1 eV, or by 0.3 for an early metal's d and 0.7 for a metal's p."}, "notes": ["Our DFT code projects the states on free atoms' orbitals, made orthogonal by Löwdin's method, and our own script averages over energy, so counts and shares are approximate.", "A shell's centre is the mean energy of the middle 80% of its filled states, over all its element's atoms, and its marks are the means around their 10% and 90% points. Its count includes its share of the bonds, so a formally empty shell has one too.", "What a shell has below the lowest energy that is counted, as in the 2s bands of N, O and F, is left out, so its count can be short.", "Energies are from the valence-band top, and states are counted down to −12 eV. A shell may have gaps between its marks, so its centre is a mean and needn't be a level. Weight in a distant band can pull a mark far out, and the centre too.", "The shares of the highest filled and the lowest empty state are means over any states that are degenerate with them. Those within 0.3 eV can differ, since a flatter band nearby can outweigh that state.", "The rest of the states lies in shells that aren't named, such as most elements' outer s, or in no orbital, as between the atoms. Most metals' empty p shells aren't projected on, so their neighbours' counts and shares take in part of that weight.", "The d shell of La is wide enough to take in part of the neighbours' states, so its weight in the filled states can be too high.", "The f shell of La is empty in the free atom, so its count is mixed in from other states, and its weight in the filled states depends much on the projection.", "r²SCAN puts the empty f levels of La too low, so their share of the lowest empty states can be too high.", "These states are calculated without spin–orbit coupling, which would split Hf 5d.", "The remaining notes are on the crystal's structure and ground state.", "The gap in r²SCAN is typically 20 to 30% too narrow, by our tests."], "values": {"filled_shells": {"La 5d": {"electrons_per_atom": 1.1, "centre_eV": -2.18, "lower_mark_eV": -3.5, "upper_mark_eV": -0.8}, "La 4f": {"electrons_per_atom": 0.2, "centre_eV": -1.22, "lower_mark_eV": -2.8, "upper_mark_eV": -0.3}, "Hf 5d": {"electrons_per_atom": 1.7, "centre_eV": -2.64, "lower_mark_eV": -3.8, "upper_mark_eV": -1.1}, "O 2p": {"electrons_per_atom": 4.9, "centre_eV": -1.66, "lower_mark_eV": -3.4, "upper_mark_eV": -0.3}}, "shares_within_0.3_eV_of_the_valence_band_top_percent": {"O 2p": 92, "La 5d": 2, "Hf 5d": 1, "La 4f": 1, "the rest": 3}, "shares_within_0.3_eV_of_the_conduction_band_bottom_percent": {"La 4f": 42, "Hf 5d": 36, "La 5d": 12, "O 2p": 7, "the rest": 2}, "shares_of_the_highest_filled_state_percent": {"O 2p": 94, "La 4f": 1, "La 5d": 1, "Hf 5d": 1, "the rest": 3}, "shares_of_the_lowest_empty_state_percent": {"Hf 5d": 56, "La 5d": 23, "La 4f": 12, "O 2p": 8, "the rest": 2}}, "structure": {"cell": {"a": 8.038, "b": 5.726, "c": 13.765, "beta": 98.4}, "sites": [["La", "2a", 0.1425, 0, 0.069], ["La", "2a", 0.2278, 0.4459, 0.4052], ["La", "2a", 0.2815, 0.9353, 0.6204], ["La", "2a", 0.3566, 0.441, 0.9014], ["Hf", "2a", 0.0294, 0.4462, 0.6141], ["Hf", "2a", 0.0769, 0.9481, 0.8173], ["Hf", "2a", 0.4163, 0.4544, 0.1792], ["Hf", "2a", 0.4729, 0.9464, 0.3836], ["O", "2a", 0.0165, 0.1322, 0.6816], ["O", "2a", 0.0485, 0.7262, 0.5167], ["O", "2a", 0.0852, 0.2183, 0.9137], ["O", "2a", 0.1184, 0.6634, 0.7219], ["O", "2a", 0.1283, 0.7259, 0.9295], ["O", "2a", 0.1753, 0.3622, 0.1986], ["O", "2a", 0.2245, 0.0196, 0.3953], ["O", "2a", 0.2712, 0.3574, 0.5849], ["O", "2a", 0.3255, 0.0446, 0.802], ["O", "2a", 0.3774, 0.7514, 0.1067], ["O", "2a", 0.4078, 0.2444, 0.0595], ["O", "2a", 0.4293, 0.6257, 0.3206], ["O", "2a", 0.461, 0.7261, 0.5182], ["O", "2a", 0.4924, 0.6596, 0.7255]], "relaxed_in": "r²SCAN", "starting_structure": "a calculated one from the Materials Project"}, "ground_state": {"method": "r²SCAN", "program": "our DFT code", "energy_above_hull_meV_per_atom": 40, "magnetic_order": "none"}, "notes_on_the_results": {"notes": ["The remaining notes are on the crystal's structure and ground state.", "The crystal lies 40 meV per atom above another structure of this formula, one from the Materials Project in space group Fd-3m."]}, "run_times": {"this_property": ["Our DFT code, r²SCAN single point with density of states (44 atoms, 60 k-points, 280-point k-mesh for the density of states): 7.0 min on 16 vCPUs (AMD EPYC)."]}}